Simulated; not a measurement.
{"property": "core-level binding energies and their shifts (XPS)", "surface": "bare TiN(100)", "species": "MeSH (methanethiol), adsorbed whole. Its S is bonded to 1 Ti of the surface.", "structure_from": "r²SCAN+rVV10 in our DFT code relaxed it, after a search with a learned potential. It's the lowest structure found in which the adsorbate stays whole, and its reactions, which may lead lower, weren't searched for. In that functional it lies at -0.80 eV from the clean slab and the free adsorbate.", "series": ["Core levels after adsorption of H2S and the thiols, RSH, on bare TiN(100), changing the group R", "Core levels after adsorption of MeSH on the bare (100) faces of cubic nitrides and carbides, changing the compound", "Core levels after adsorption of MeSH on the metals, nitrides and oxides that meet in selective deposition, changing the surface"], "slab": "The slab was cut from the bulk crystal, with 4 atomic layers. The lowest 2 are held at the bulk's places. Here its cell has 52 Ti, 52 N, C, S and 4 H in all, on 1.16 nm², which makes 0.86 of the added species per nm².", "definition": "A binding energy is the energy that takes one electron out of that atom's core shell, with the other electrons relaxed and the nuclei held, as in the main line of an X-ray photoelectron spectrum (XPS). It counts from the Fermi level. For a shift from a gas, the clean face's work function is added. A shift is this line less the other, so that a positive one is a higher binding energy. Its initial-state part is the change in the depth of the shell's Kohn–Sham level without a hole, and its final-state part is the rest, which is negative where the hole is better screened. Satellites, multiplets and vibrations are left out.", "method": "Plane-wave PAW DFT in VASP 6.6.1, in r²SCAN, RPBE and PBEsol, all on that one structure, with a cutoff of 450 eV, real-space projectors, Gaussian smearing of 0.15 eV, a Γ-centred 3×3 mesh, and the Coulomb kernel cut off across the vacuum. The PAW files are Ti_sv, N_GW, C, S_GW and H. Each energy is the difference of two self-consistent total energies, with and without the hole (ΔSCF). The hole is spherical and has no spin, and the rest of the core is frozen. The runs have no spin. The electron goes to the Fermi level. Our own classical correction, for a charge and its mirror image with the calculated dipole, takes out the repulsion of the hole's periodic images. Charges are Bader's, from critic2, and count the hole's own. They're only a rough guide to a shift, since a hole makes its atom's basin swell, and the border between two atoms of one element moves easily. So a species' gain of Bader electrons overstates what the hole draws from the slab, most of all where its atom is bonded to the surface. A bond here is a distance within about 0.4 Å of the sum of two covalent radii.", "scale": "The calculation gives only differences, so each functional is made to match one measured line of each element, which no shift depends on: S 2p3/2 at 170.2 eV in H2S gas (as given by Jolly, 1980); C 1s at 290.84 eV in CH4 gas (as given by Wang and Chong, 2025); Ti 2p3/2 at 453.8 eV from the Fermi level in titanium (as given by the X-Ray Data Booklet); N 1s at 405.52 eV in NH3 gas (as given by Jana and Herbert, 2023).", "known_errors": "Our lab check was on faces of metals, clean and with atoms or small molecules. r²SCAN missed 19 measured shifts of the substrate's own top atoms by 0.07 eV on average, or 20% of their mean size (RPBE by 0.06 eV and PBEsol by 0.06 eV), and by 0.1 at most, and had the right sign in 15 of the 15 of 0.2 eV or more. It missed 34 binding energies by 0.20 eV on average, or 0.05% (RPBE by 0.26 eV and PBEsol by 0.27 eV), and by 0.7 at most. In a change of those from one species or surface to another it missed by 0.29 eV, or 23% of the changes' mean size. That met our own marks. It had no case like this one, with such a species on this sort of substrate, so these values' errors may be larger. The scale of Ti is set in a metallic crystal, and carries over to other materials less well. On such scales r²SCAN's binding energies of gases were off from measurements by -0.1 to +0.1 eV for Sn, -1.2 to -0.3 eV for Ti, -1.1 to -0.3 eV for Cr, +0.3 to +0.4 eV for Fe and +0.2 to +0.9 eV for Co (at most 0.3%), and no other element was tested. A distance between such a line and another element's has that error too, and shifts between like compounds should be surer. On the molecules by which we chose the PAW files, r²SCAN's shifts differed on average from those of all-electron PySCF, whose whole core relaxes, by 0.29 eV for S (6%; 6 molecules; 0.05 eV in the final-state part alone), 0.05 eV for C (1%; 10 molecules; 0.03 eV in the final-state part alone), 0.09 eV for Ti (3%; 3 molecules; 0.10 eV in the final-state part alone) and 0.04 eV for N (1%; 8 molecules; 0.02 eV in the final-state part alone). In tests on Al, Cu or Ru, a line moved by 0.02 eV on average and 0.07 at most with the holes twice as far apart, at the same coverage (6 holes, in PBEsol); by 0.01 eV on average and 0.02 at most with a finer k-mesh (6 holes, in PBEsol); by 0.04 eV on average and 0.14 at most with a cutoff of 600 eV and exact projectors (6 holes, in r²SCAN). At the top of a tall species the holes' distance moved one by 0.11 eV. No thicker slab of a metal was tested. No shift of a surface species from a free molecule was checked against measurements, and such a one also has the error of the face's vacuum level. The lines are for this coverage, and include the field of the species in the other cells. In three PBEsol tests outside metals, a quarter of the coverage moved a line by 0.14 to 0.37 eV, or 14 to 27% of the species' change to the vacuum level. A line also depends on its structure: bonds 0.02 Å shorter moved one molecule's Hf 4f by 0.22 eV.", "substrate": {"about": "Its own lines are of a hole in a supercell of 128 atoms of the bulk crystal, at the slab's calculated lattice. The scales' crystals have lattices of their own, so even a pure metal's line can differ a little from the one that sets its scale.", "binding_energy_eV": {"Ti 2p3/2": {"r²SCAN": 454.73, "RPBE": 454.75, "PBEsol": 454.76}, "N 1s": {"r²SCAN": 397.22, "RPBE": 397.22, "PBEsol": 397.43}}, "clean_face's_work_function_eV": {"r²SCAN": 2.71, "RPBE": 2.63, "PBEsol": 2.91}, "work_function_with_the_species_in_r²SCAN_eV": 2.36}, "lines": [{"line": "S 2p3/2", "atom": "S1", "which_is": "S in MeSH, bonded to H and C, and to Ti of the surface", "atoms_like_it_with_itself": 1, "bond_lengths_ang": {"H": [1.35], "C": [1.81], "surface Ti": [2.66]}, "height_over_the_clean_face's_outermost_heavy_atom_ang": 2.6, "binding_energy_eV": {"r²SCAN": 164.39, "RPBE": 164.28, "PBEsol": 164.32}, "shifts": [{"from": "free MeSH's S bonded to H and C", "eV": {"r²SCAN": -2.36, "RPBE": -2.54, "PBEsol": -2.28}, "initial-state_part_in_r²SCAN_eV": 0.97, "final-state_part_in_r²SCAN_eV": -3.33}], "in_r²SCAN": {"bader_charge_without_and_with_the_hole_e": [-0.01, -0.18], "species'_gain_of_bader_electrons_with_the_hole": 0.89, "correction_for_the_hole's_images_already_included_eV": 0.0}}, {"line": "C 1s", "atom": "C2", "which_is": "C in MeSH, bonded to 3 H and S", "atoms_like_it_with_itself": 1, "bond_lengths_ang": {"H": [1.09, 1.09, 1.09], "S": [1.81]}, "height_over_the_clean_face's_outermost_heavy_atom_ang": 3.1, "binding_energy_eV": {"r²SCAN": 286.42, "RPBE": 286.28, "PBEsol": 286.28}, "shifts": [{"from": "free MeSH's C bonded to 3 H and S", "eV": {"r²SCAN": -2.47, "RPBE": -2.64, "PBEsol": -2.42}, "initial-state_part_in_r²SCAN_eV": 0.49, "final-state_part_in_r²SCAN_eV": -2.96}], "in_r²SCAN": {"bader_charge_without_and_with_the_hole_e": [-0.2, -1.15], "species'_gain_of_bader_electrons_with_the_hole": 0.83, "correction_for_the_hole's_images_already_included_eV": 0.0}}, {"line": "Ti 2p3/2", "atom": "Ti3", "which_is": "surface Ti bonded to 5 N, and to S of the species", "atoms_like_it_with_itself": 1, "bond_lengths_ang": {"N": [2.07, 2.12, 2.13, 2.13, 2.13], "species S": [2.66]}, "height_over_the_clean_face's_outermost_heavy_atom_ang": -0.1, "binding_energy_eV": {"r²SCAN": 454.8, "RPBE": 454.8, "PBEsol": 454.8}, "shifts": [{"from": "the substrate's own line", "eV": {"r²SCAN": 0.07, "RPBE": 0.04, "PBEsol": 0.05}, "initial-state_part_in_r²SCAN_eV": 0.14, "final-state_part_in_r²SCAN_eV": -0.07}], "in_r²SCAN": {"bader_charge_without_and_with_the_hole_e": [1.82, 1.44], "correction_for_the_hole's_images_already_included_eV": 0.0}}], "agreement_of_the_functionals": {"shifts_whose_sign_they_agree_on": 2, "shifts_whose_sign_they_disagree_on": 0, "other_shifts_within_0.1_eV_of_zero_in_one_or_more": 1, "their_mean_span": "0.17 eV, or 10% of the shifts' mean size"}, "clean_face's_top_atoms'_binding_energies_in_r²SCAN_eV": ["Ti bonded to 5 N, 0.2 Å deep: 454.80", "Ti bonded to 6 N, 2.2 Å deep: 454.55"], "structure": {"about": "In Å, with z along the outward normal. The atoms with lines are numbered, and the rest of the species and the slab's nearest atoms follow.", "cell_ang": [[10.77, 0.0, 0.0], [0.0, 10.77, 0.0], [0.0, 0.0, 21.0]], "atoms": ["S1 0.00 0.00 0.00", "C2 1.38 -1.08 0.48", "Ti3 -0.05 -0.06 -2.66", "H 1.31 -2.03 -0.05", "H 2.28 -0.55 0.19", "H 1.38 -1.24 1.56", "H -1.00 -0.86 0.30", "N -0.05 -0.06 -4.73", "N -0.47 2.03 -2.59", "N 2.03 0.36 -2.58", "N -2.14 -0.48 -2.58", "N 0.36 -2.14 -2.59", "Ti 2.44 -1.72 -2.74", "Ti -2.11 -0.47 -4.73", "Ti 2.00 0.35 -4.73", "Ti -0.46 2.00 -4.73", "Ti 0.36 -2.12 -4.73", "Ti 1.61 2.43 -2.73", "Ti -2.54 1.60 -2.73", "Ti -1.71 -2.55 -2.74", "N 2.85 -3.79 -2.58", "Ti 0.77 -4.21 -2.74"]}, "run_times": ["the ground state of a slab in VASP, in PBEsol and then RPBE and then r²SCAN (110 atoms): 1,663 s on 16 vCPUs (AMD EPYC).", "a core hole of a slab in VASP, in PBEsol and then RPBE and then r²SCAN, 3 runs (110 atoms): 2,384 to 4,465 s each on 16 vCPUs (AMD EPYC)."]}